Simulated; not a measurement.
{"formula": "CaCdFeF6", "space_group": "P4_2nm", "property": "electric field gradients and quadrupole couplings", "method": {"name": "r²SCAN+U (U = 2.5 eV on Fe)", "program": "dft", "known_error": "In our tests on 74 crystals, none a known magnet or with a U, 83 quadrupole couplings lay typically 10% from the measured ones, but small ones can be far off, and in four salts with nearly degenerate d orbitals Fe's Mössbauer splittings were mostly 1.6 to 3 times too large."}, "notes": ["The gradients are for atoms at rest. Vzz is the tensor's principal value of largest size. A coupling is the size of eQVzz/h, for the isotope's tabulated quadrupole moment Q (Stone, IAEA, INDC(NDS)-0833, 2021). A site's number counts its element's sites in the structure's order.", "The gradients are those of the magnetic state, whose order, uneven filling of the orbitals or slight distortion can give a site a gradient or an asymmetry that the structure's symmetry forbids. Where it makes a site's atoms differ, the largest is given. An NQR line leaves out the hyperfine field of that order, which would split it.", "The remaining notes are on the crystal's structure and ground state.", "In our tests on five chlorides and bromides, the gap in r²SCAN with a U was up to 1.5 eV too narrow. We have tested no fluoride, whose gap may be several eV too narrow.", "r²SCAN+U can choose the wrong magnetic order, or give one to a crystal that really has none."], "caution": "Some of these results are doubtful; see the notes after them.", "structure": {"cell": {"a": 4.996, "c": 10.363}, "sites": [["Ca", "2a", 0, 0, 0], ["Cd", "2a", 0, 0, 0.3316], ["Fe", "2a", 0, 0, 0.6659], ["F", "4c", 0.1867, 0.1867, 0.5067], ["F", "4c", 0.1897, 0.1897, 0.8247], ["F", "4c", 0.212, 0.212, 0.1666]], "relaxed_in": "r²SCAN+U (U = 2.5 eV on Fe)", "starting_structure": "a calculated one from the Alexandria database"}, "values": {"sites": {"Ca": {"Vzz_1e21_V_per_m2": 2.71, "asymmetry": 0.21, "Vzz_axis": "at right angles to c", "isotope": "43Ca", "quadrupole_coupling_size_MHz": 2.68, "highest_NQR_line_MHz": 0.571}, "Cd": {"Vzz_1e21_V_per_m2": 6.37, "asymmetry": 0.34}, "Fe": {"Vzz_1e21_V_per_m2": 18.2, "asymmetry": 0.27}, "F1": {"Vzz_1e21_V_per_m2": -4.19, "asymmetry": 0.97}, "F2": {"Vzz_1e21_V_per_m2": 5.56, "asymmetry": 0.69}, "F3": {"Vzz_1e21_V_per_m2": 6.21, "asymmetry": 0.79}}}, "ground_state": {"method": "r²SCAN+U", "program": "dft", "energy_above_hull_meV_per_atom": 52, "magnetic_order": "ferromagnetic", "kind_of_order_is_decided_in_this_method": false}, "notes_on_the_results": {"notes": ["Where the asymmetry is near 1, Vzz's sign and axis say little.", "The remaining notes are on the crystal's structure and ground state.", "The magnetic order is undecided, since the lowest states are too close to rank with confidence.", "The gap depends on the order: in r²SCAN+U and on the same k-points, another state, with opposed spins and no net moment, has a gap that is 0.11 eV wider.", "The electrons with a U may settle in several states, and this is the lowest that a search found in this cell."]}, "run_times": {"this_property": ["r²SCAN+U single point with electric field gradients (18 atoms, 144 k-points, spin-polarised): 2.5 min on 4 vCPUs (Intel Xeon)."]}}